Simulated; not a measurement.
{"formula": "AgNi2RuO6", "space_group": "R3", "property": "Bader charges", "method": {"name": "r²SCAN+U (U = 2.4 eV on Ni), with Bader's analysis of the density", "program": "our DFT code", "known_error": "In our tests on over 100 crystals, our DFT code's and VASP's mean charges of an element differed by 0.01 e in the median, and by about 0.3 e at most, in perchlorates, where our DFT code's match a calculation with all the electrons."}, "notes": ["A Bader charge is not an oxidation state: in a salt it's usually smaller, and in an alloy it also counts how the atoms share the space.", "Our own script averages the atoms' charges, and gives any maximum of the density on a bond between two like atoms of a non-metal or metalloid to those atoms.", "The remaining notes are on the crystal's structure and ground state.", "r²SCAN+U can choose the wrong magnetic order, or give one to a crystal that really has none."], "caution": "The crystal's structure or ground state is in some doubt; see the notes after the results.", "structure": {"cell": {"a": 5.136, "c": 14.003}, "sites": [["Ag", "3a", 0, 0, 0], ["Ni", "3a", 0, 0, 0.2038], ["Ni", "3a", 0, 0, 0.7073], ["Ru", "3a", 0, 0, 0.5067], ["O", "9b", 0.0023, 0.3485, 0.7778], ["O", "9b", 0.0597, 0.6915, 0.2689]], "relaxed_in": "r²SCAN+U (U = 2.4 eV on Ni)", "starting_structure": "a calculated one from the Alexandria database"}, "values": {"mean_charges_e": {"Ag": 1.15, "Ni": 1.36, "Ru": 2.12, "O": -1.0}, "mean_basin_volumes_Å3": {"Ag": 13.4, "Ni": 8.6, "Ru": 9.9, "O": 11.0}}, "ground_state": {"method": "r²SCAN+U", "program": "our DFT code", "energy_above_hull_meV_per_atom": 54, "magnetic_order": "ferrimagnetic"}, "notes_on_the_results": {"notes": ["The remaining notes are on the crystal's structure and ground state.", "The crystal has moments on Ag and Ru, which have no U, and in our tests on such compounds the gap in r²SCAN+U was typically a third of HSE06's.", "The ground state leaves out spin–orbit coupling, which is strong on Ru, and can change or remove the moments, and with them the order and any gap."]}, "run_times": {"this_property": ["Our DFT code, r²SCAN+U single point with Bader charges (10 atoms, 432 k-points, spin-polarised): 71 s on 16 vCPUs (AMD EPYC)."]}}